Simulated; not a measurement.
{"formula": "Sc3AuAl2", "space_group": "P4/mmm", "property": "Bader charges", "method": {"name": "r²SCAN, with Bader's analysis of the density", "program": "our DFT code", "known_error": "In our tests on over 100 crystals, our DFT code's and VASP's mean charges of an element differed by 0.01 e in the median, and by about 0.3 e at most, in perchlorates, where our DFT code's match a calculation with all the electrons."}, "notes": ["Sites are numbered by element in the order of the structure's list, and are given only where an element's atoms differ by 0.05 e or more.", "A Bader charge is not an oxidation state: in a salt it's usually smaller, and in an alloy it also counts how the atoms share the space.", "Our own script averages the atoms' charges, and gives any maximum of the density on a bond between two like atoms of a non-metal or metalloid to those atoms.", "Electrons between the atoms, as in an electride, count as an atom's unless the density has a maximum there.", "The values leave out spin–orbit coupling."], "values": {"mean_charges_e": {"Sc": 1.43, "Au": -1.85, "Al": -1.22}, "charges_of_unlike_sites_e": {"Sc1": 1.29, "Sc2": 1.49}, "mean_basin_volumes_Å3": {"Sc": 12.0, "Au": 28.6, "Al": 25.7}}, "structure": {"cell": {"a": 3.426, "c": 9.893}, "sites": [["Sc", "1a", 0, 0, 0], ["Sc", "2g", 0, 0, 0.336], ["Au", "1d", 0.5, 0.5, 0.5], ["Al", "2h", 0.5, 0.5, 0.1649]], "relaxed_in": "r²SCAN", "starting_structure": "a calculated one from the Alexandria database"}, "ground_state": {"method": "r²SCAN", "program": "our DFT code", "energy_above_hull_meV_per_atom": 37, "magnetic_order": "none"}, "run_times": {"this_property": ["Our DFT code, r²SCAN single point with Bader charges (6 atoms, 768 k-points): 15 s on 4 vCPUs (AMD EPYC)."]}}